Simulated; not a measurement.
{"formula": "Cu3Zn", "space_group": "I4/mmm", "property": "Bader charges", "method": {"name": "r²SCAN, with Bader's analysis of the density", "program": "our DFT code", "known_error": "In our tests on over 100 crystals, our DFT code's and VASP's mean charges of an element differed by 0.01 e in the median, and by about 0.3 e at most, in perchlorates, where our DFT code's match a calculation with all the electrons."}, "notes": ["A Bader charge is not an oxidation state: in a salt it's usually smaller, and in an alloy it also counts how the atoms share the space.", "Our own script averages the atoms' charges, and gives any maximum of the density on a bond between two like atoms of a non-metal or metalloid to those atoms.", "Electrons between the atoms, as in an electride, count as an atom's unless the density has a maximum there."], "structure": {"cell": {"a": 3.634, "c": 7.218}, "sites": [["Cu", "2a", 0, 0, 0], ["Cu", "4d", 0, 0.5, 0.25], ["Zn", "2b", 0, 0, 0.5]], "relaxed_in": "r²SCAN", "starting_structure": "a calculated one from the Alexandria database"}, "values": {"mean_charges_e": {"Cu": -0.08, "Zn": 0.23}, "mean_basin_volumes_Å3": {"Cu": 12.0, "Zn": 11.7}}, "ground_state": {"method": "r²SCAN", "program": "our DFT code", "energy_above_hull_meV_per_atom": 0, "magnetic_order": "none"}, "run_times": {"this_property": ["Our DFT code, r²SCAN single point with Bader charges (4 atoms, 4,500 k-points): 32 s on 4 vCPUs (Intel Xeon)."]}}